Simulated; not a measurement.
{"formula": "MgZnTeSe", "space_group": "R3m", "property": "second-order optical susceptibility", "method": {"name": "r²SCAN perturbation theory to third order, for the electrons at low frequency with the ions held, on the structure from r²SCAN+rVV10", "program": "The DFT code, with our own scripts for the figures over directions", "known_error": "In our tests on 17 crystals with gaps over 1.5 eV in r²SCAN, a main entry was typically 15% from the one measured with infrared light and at worst 3 times it, in NaNO₂, and small entries were far rougher."}, "notes": ["The response has local fields but no excitons, and keeps r²SCAN's own gap, which is about 2.2 eV on its k-mesh, though a mesh can miss the band edges.", "d is half of χ⁽²⁾, in Voigt's notation with x along a and z along c. Symmetry, and Kleinman's at low frequency, gives the entries that aren't listed, and all change sign in the inverted crystal.", "A powder's d is Kurtz and Perry's root mean square over orientations, which ignores phase matching. The largest d is a size, without its sign.", "The values leave out spin–orbit coupling.", "The remaining notes are on the crystal's structure and ground state.", "The gap in r²SCAN+rVV10 is typically 20 to 30% too narrow, by our tests.", "With spin–orbit coupling a gap in r²SCAN+rVV10 is usually too narrow, so it needn't be nearer the real one than the gap without."], "structure": {"cell": {"a": 4.263, "c": 20.817}, "sites": [["Mg", "3a", 0, 0, 0], ["Zn", "3a", 0, 0, 0.4881], ["Te", "3a", 0, 0, 0.8654], ["Se", "3a", 0, 0, 0.37]], "relaxed_in": "r²SCAN+rVV10", "starting_structure": "a calculated one, made by putting other elements into a structure from the Materials Project or the Crystallography Open Database and relaxing it with the learned potential PET-OMat"}, "values": {"powder_d_pm_per_V": 15.1, "largest_d_with_pump_and_harmonic_polarised_alike_pm_per_V": 21.6, "light_polarised_for_that_d": "at θ = 74° from z and φ = −30° from x", "d_pm_per_V": {"d22": 17.7, "d33": -16.2, "d31": 8.04}, "refractive_indices_for_light_polarised": {"across c": 2.441, "along c": 2.356}, "miller_ratio_pm_per_V": 0.134}, "ground_state": {"method": "r²SCAN+rVV10", "program": "dft", "energy_above_hull_meV_per_atom": 38, "magnetic_order": "none"}, "notes_on_the_results": {"notes": ["Miller's ratio is the powder's d over the cube of the mean linear susceptibility. The run bounds its own numerical error at 0.01 pm/V in an entry of d."]}, "run_times": {"this_property": ["r²SCAN DFPT Raman tensors and χ⁽²⁾ with their ground state (4 atoms, 6×6×6 k-mesh, 12×12×12 k-mesh for the density and further k-points of its own for the field's response): 1.8 min on 16 vCPUs (AMD EPYC)."]}}